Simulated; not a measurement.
{"formula": "AgAu2Sn6", "space_group": "C2/m", "property": "plasma frequency and Fermi velocity", "method": {"name": "r²SCAN", "program": "The DFT code and BoltzTraP2 26.3.1", "known_error": "In our tests on 28 metals, its plasma frequencies missed the measured ones by 13% in the median and were mostly too high, most of all in the magnets Fe and FeSn, at 1.7 and 2.6 times the measured."}, "notes": ["BoltzTraP2 interpolated the bands from 5539 irreducible k-points. The sums over the Fermi surface are at 300 K, without spin–orbit coupling. The plasma frequency is Drude's, unscreened. All electrons are taken to have one mean free path λ, which isn't calculated. Correlations that make electrons heavier are left out.", "The remaining notes are on the crystal's structure and ground state.", "r²SCAN puts grey tin, the reference for Sn, about 0.1 eV per atom too far below white tin, the metal (against the real difference in Mehl et al., arXiv:2010.07168). So a metal's formation energy can be about 0.1 eV too high for each Sn atom, as our fit to measured intermetallics also finds, with a wide scatter. That changes its energy above the hull only where elemental Sn is a competing phase."], "caution": "The crystal's structure or ground state is in some doubt; see the notes after the results.", "values": {"plasma_frequency_eV": 4.17, "rms_fermi_velocity_1e5_m_per_s": 7.57, "resistivity_times_mean_free_path_1e-16_ohm_m2": 22.3, "lowest_plasma_frequency_eV": 3.55, "highest_plasma_frequency_eV": 4.72, "resistivity_times_mean_free_path_along_best_axis_1e-16_ohm_m2": 18.4, "resistivity_times_mean_free_path_along_worst_axis_1e-16_ohm_m2": 29.7}, "structure": {"cell": {"a": 14.13, "b": 4.973, "c": 9.225, "beta": 135.66}, "sites": [["Ag", "2a", 0, 0, 0], ["Au", "4i", 0.3486, 0, 0.7874], ["Sn", "4i", 0.1201, 0, 0.723], ["Sn", "4i", 0.2808, 0, 0.4069], ["Sn", "4i", 0.4295, 0, 0.1726]], "relaxed_in": "r²SCAN", "starting_structure": "a calculated one from the Alexandria database"}, "ground_state": {"method": "r²SCAN", "program": "dft", "energy_above_hull_meV_per_atom": 84, "magnetic_order": "none"}, "notes_on_the_results": {"notes": ["The plasma frequency is 4.72 eV along b, 4.18 at 5° from the normal to the bc plane and 3.55 at 5° from c, with a root mean square of 4.17. On their own k-mesh, these sums have 0.29 states per eV and atom at the Fermi level.", "The resistivity times λ is 18.4 × 10⁻¹⁶ Ω m² along b, 21.6 at 7° from the normal to the bc plane and 29.7 at 7° from c, with a harmonic mean of 22.3.", "The remaining notes are on the crystal's structure and ground state.", "The crystal's relaxation moved far from the starting structure."]}, "run_times": {"this_property": ["r²SCAN single point with band energies, 13 runs (9 atoms, 225 k-points): from 13 s (bands at 320 k-points) to 52 s (bands at 920 k-points) on 16 vCPUs, summing to 6.8 min.", "BoltzTraP2, band interpolation and Boltzmann transport, 4 runs (9 atoms, 5 bands): from 6 s (104 irreducible k-points) to 21 s (1,840 irreducible k-points) on 4 vCPUs (AMD EPYC), summing to 42 s.", "BoltzTraP2, band interpolation and Boltzmann transport (9 atoms, 5 bands, 5,539 irreducible k-points): 78 s on 32 vCPUs (AMD EPYC).", "Together these used 2.6 vCPU-hours."]}}